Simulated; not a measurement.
{"formula": "Y4Al3Sn", "space_group": "Pmm2", "property": "Mössbauer parameters", "of": {"nucleus": "119Sn"}, "method": {"name": "r²SCAN", "program": "dft", "known_error": "In our tests its isomer shifts missed 27 measured ones by 0.12 mm/s on average, and its splittings were typically a quarter off, and too large for tin(II)."}, "notes": ["The parameters are for atoms at rest. Velocities are for the γ ray of 23.87 keV. The splitting has the sign of eQVzz, for the excited level's tabulated quadrupole moment Q of −132 mb (Stone, IAEA, INDC(NDS)-0833, 2021).", "The hyperfine field rests on the calculated magnetic order, leaves out its orbital and dipolar parts, and isn't given as a value. At Sb in Pd₂MnSb it was 15% too large (Phys. Rev. C 13, OSTI 7362589).", "The isomer shift is against CaSnO₃ or SnO₂, from the density at the nucleus by a straight line that is fitted to the measured shifts of 27 sites. How well it ranks similar crystals hasn't been tested.", "Spin–orbit coupling is left out, which can move the gradients at and beside Sn. In our tests it moved some heavy elements' by next to nothing, and Bi's in Bi₂Se₃ by over half.", "The gradients are those of the magnetic state, whose order, uneven filling of the orbitals or slight distortion can give a site a gradient or an asymmetry that the structure's symmetry forbids."], "caution": "The crystal's structure or ground state is in some doubt; see the notes after the results.", "values": {"sites": {"Sn": {"isomer_shift_mm_per_s": 1.75, "quadrupole_splitting_mm_per_s": 0.54, "Vzz_1e21_V_per_m2": -6.5, "asymmetry": 0.0, "Vzz_axis": "along b", "contact_hyperfine_field_T": null}}}, "structure": {"cell": {"a": 4.188, "b": 4.442, "c": 11.177}, "sites": [["Y", "1a", 0, 0, 0], ["Y", "1b", 0, 0.5, 0.496], ["Y", "1c", 0.5, 0, 0.7128], ["Y", "1d", 0.5, 0.5, 0.2229], ["Al", "1a", 0, 0, 0.2839], ["Al", "1b", 0, 0.5, 0.7769], ["Al", "1c", 0.5, 0, 0.4286], ["Sn", "1d", 0.5, 0.5, 0.9356]], "relaxed_in": "r²SCAN", "starting_structure": "a calculated one from the Alexandria database"}, "ground_state": {"method": "r²SCAN", "program": "dft", "energy_above_hull_meV_per_atom": 43, "magnetic_order": "ferromagnetic", "kind_of_order_is_decided_in_this_method": false}, "notes_on_the_results": {"notes": ["At Sn the calculation gives a contact hyperfine field of −2.4 T, counted as positive along the crystal's net spin moment.", "By Löwdin's projections, Sn's valence shell holds 1.27 s and 3.19 p electrons, of which the p orbital along the axis of Vzz holds 1.15 electrons, and the two across it 1.02 each on average. These counts move charge from anions to cations, so they compare only between sites with like neighbours, and to about 0.03 electron. In our tests an imbalance of under 0.2 electron followed the gradient poorly. In a few test crystals an s electron was worth about +3.6 mm/s of shift, and a p electron −0.4.", "The remaining notes are on the crystal's structure and ground state.", "The magnetic order is undecided, since the lowest states are too close to rank with confidence. DFT often gives a metal weak moments that the real one lacks, so this one's may not be real."]}, "run_times": {"this_property": ["r²SCAN single point with electric field gradients, 2 runs (8 atoms, spin-polarised): 64 s (880 k-points) and 1.9 min (1,820 k-points) on 16 vCPUs (AMD EPYC).", "r²SCAN single point (8 atoms, 432 k-points, spin-polarised): 43 s on 16 vCPUs (AMD EPYC).", "Together these used 58 vCPU-minutes."]}}